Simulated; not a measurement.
{"formula": "MgCdSe2", "space_group": "Cm", "property": "band gap", "method": {"name": "HSE06, without phonons or spin–orbit coupling, but for the values that name the coupling", "program": "dft", "known_error": "In our tests on 150 semiconductors to which it gave 1 to 4 eV, HSE06 missed the measured gap by 0.3 eV on average, and was up to about 1 eV too narrow in ionic ones."}, "notes": ["In our tests on 16 gaps under 4 eV, HSE06 with the coupling was 0.2 eV narrower than measured on average, and it can be 1 eV narrower in an ionic crystal."], "structure": {"cell": {"a": 14.108, "b": 4.259, "c": 7.348, "beta": 100.14}, "sites": [["Mg", "2a", 0, 0, 0], ["Mg", "2a", 0.2521, 0, 0.752], ["Cd", "2a", 0.5024, 0, 0.5028], ["Cd", "2a", 0.7501, 0, 0.2446], ["Se", "2a", 0.068, 0, 0.6984], ["Se", "2a", 0.312, 0, 0.4428], ["Se", "2a", 0.5593, 0, 0.1789], ["Se", "2a", 0.8154, 0, 0.9283]], "relaxed_in": "r²SCAN+rVV10", "starting_structure": "a calculated one from the Alexandria database"}, "values": {"band_gap_eV": 2.48, "gap_type": "direct", "valence_top_at": "Γ", "conduction_bottom_at": "Γ", "least_direct_gap_eV": 2.48, "band_gap_with_spin_orbit_eV": 2.38}, "ground_state": {"method": "r²SCAN+rVV10", "program": "dft", "energy_above_hull_meV_per_atom": 13, "band_gap_eV": 2.02, "magnetic_order": "none"}, "notes_on_the_results": {"notes": ["The gap with spin–orbit coupling is HSE06's, less the 0.10 eV that the coupling takes from the gap in r²SCAN on this structure."]}, "run_times": {"this_property": ["HSE06 single point (8 atoms, 48 k-points): 16 s on 16 vCPUs (AMD EPYC).", "r²SCAN single point, 2 runs (8 atoms): 10 s (48 k-points) and 27 s (200 k-points) on 4 vCPUs (AMD EPYC).", "r²SCAN single point with band energies, 2 runs (8 atoms, 48 k-points): 9 s (bands at 5 k-points) and 23 s (bands at 97 k-points) on 4 vCPUs (AMD EPYC).", "r²SCAN+SOC single point with band energies (8 atoms, 48 k-points, with a search for the band edges over many further k-points): 29 s on 16 vCPUs (AMD EPYC).", "Together these used 17 vCPU-minutes.", "Of these, the runs added for a study of the band edges with spin–orbit coupling (methods run: r²SCAN, r²SCAN+SOC) used 12 vCPU-minutes.", "A calculation may also rest on runs that weren't added for it."]}}